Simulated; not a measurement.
{"formula": "Ag2AuZn6", "space_group": "C2/m", "property": "optical response and colour of a metal", "method": {"name": "r²SCAN", "program": "dft", "known_error": "In our tests on 21 metals, its reflectance near 633 nm missed the measured one by 4 percentage points in the median, but by 19 to 28 in copper, TiN and AuAl₂, and in an earlier test by 38 in VN."}, "notes": ["The spectrum is that of independent particles, without local fields or spin–orbit coupling. The free electrons' damping isn't calculated, but taken as 0.1 eV. The transitions between bands are smeared by 0.1 eV, and their lifetimes, which would smooth peaks and dips, are left out.", "A reflectance is a flat surface's at normal incidence, and the colour is that of its mirror reflection in daylight. They and ε are means over polarisations. The film is free-standing and has that mean ε, and the sunlight is AM1.5G. The sphere is far smaller than the wavelength, and a value for a range is a mean over photon energy.", "r²SCAN puts the filled d bands of Ag too high, so any transitions from them begin too low, in a true metal by some tenths of an eV.", "The lowest plasmon is taken as the first energy at which ε₁ rises through zero with an ε₂ under 2, or under 5 if that zero is sharp. The strongest peak of energy loss can lie far higher. Over 8 eV ε₁ often grazes zero, so the plasmon can be many eV wide, and another zero could have counted. Its energy hasn't been tested against measurement.", "The remaining notes are on the crystal's structure and ground state.", "The crystal's structure is within 0.1 Å of space group Immm."], "structure": {"cell": {"a": 13.537, "b": 7.409, "c": 2.994, "beta": 102.39}, "sites": [["Ag", "4i", 0.3347, 0, 0.3355], ["Au", "2a", 0, 0, 0], ["Zn", "4h", 0, 0.3034, 0.5], ["Zn", "8j", 0.1673, 0.193, 0.1665]], "relaxed_in": "r²SCAN", "starting_structure": "a calculated one from the Alexandria database"}, "values": {"unscreened_plasma_energy_of_free_electrons_eV": 8.08, "least_unscreened_plasma_energy_over_polarisations_eV": 7.48, "polarisation_of_plasmon_and_onset": "in the direction in which the crystal conducts best", "lowest_plasmon_eV": 10.22, "interband_onset_eV": null, "reflectance_percent": {"450 nm": 67, "550 nm": 75, "633 nm": 83, "650 nm": 84}, "permittivity_at_633_nm": {"ε1": -22, "ε2": 11}, "interband_ε2": {"0.5 eV": 53, "0.75 eV": 32, "1 eV": 28, "1.25 eV": 26, "1.5 eV": 24, "2 eV": 9.9, "3 eV": 10, "5 eV": 3.4}, "plasmonic_quality_−ε1/ε2_at_633_nm": 2.0, "colour_CIELAB": {"L*": 90, "a*": 4, "b*": 7, "C*": 8}, "sunlight_absorbed_by_an_opaque_piece_percent": 19, "daylight_through_a_10_nm_film_percent": 30, "width_of_hyperbolic_range_eV": 0.0, "absorption_of_a_small_sphere_in_water_um2_per_um3": {"400 to 700 nm": 15, "700 to 1350 nm": 1.8}, "mean_interband_ε2_from_800_to_2500_nm": 30}, "ground_state": {"method": "r²SCAN", "program": "dft", "energy_above_hull_meV_per_atom": 84, "magnetic_order": "none"}, "notes_on_the_results": {"notes": ["The free electrons' plasma energy is 8.08 eV (8.8 perpendicular to the bc plane, 7.9 along b and 7.5 along c). The plasmon is given for light polarised in the direction in which the crystal conducts best. With the transitions between bands, the lowest plasmon lies at 10.22 eV, where that polarisation's ε₁ rises through zero and ε₂, with the free electrons' part, is 1.4.", "For light polarised in the direction in which the crystal conducts best, the ε₂ of the transitions between bands is already over 1 at 0.3 eV, the lowest energy that is looked at, so no onset is given. A clear window, in which it stays under 1 just above the plasmon, is looked for only where the plasmon lies under 5 eV.", "At 633 nm, depending on the polarisation, the reflectance runs from 82 to 85%, a contrast of 3 points.", "The absorption of a small sphere of it in water has no strong, clear peak between 0.5 and 5 eV, but rises to 154 μm² per μm³ by 5 eV. The sphere's plasmon needs ε₁ near −3.5 and a small ε₂."]}, "run_times": {"this_property": ["r²SCAN single point with independent-particle optics (9 atoms, 432 k-points, 216-point k-mesh for the optics, 111 bands, k·p interpolation between the k-points): 3.2 min on 4 vCPUs (Intel Xeon)."]}}